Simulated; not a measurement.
{"formula": "Ag6Ga8Sn", "space_group": "R-3", "property": "electric field gradients and quadrupole couplings", "method": {"name": "r²SCAN", "program": "dft", "known_error": "In our tests on 74 crystals, 83 quadrupole couplings of various elements lay typically 10% from the measured ones, and within 25% four times in five, though small ones can be far off."}, "notes": ["The gradients are for atoms at rest. Vzz is the tensor's principal value of largest size. A coupling is the size of eQVzz/h, for the isotope's tabulated quadrupole moment Q (Stone, IAEA, INDC(NDS)-0833, 2021). A site's number counts its element's sites in the structure's order.", "Spin–orbit coupling is left out, which can move the gradients at and beside Sn. In our tests it moved some heavy elements' by next to nothing, and Bi's in Bi₂Se₃ by over half.", "The remaining notes are on the crystal's structure and ground state.", "r²SCAN puts grey tin, the reference for Sn, about 0.1 eV per atom too far below white tin, the metal (against the real difference in Mehl et al., arXiv:2010.07168). So a metal's formation energy can be about 0.1 eV too high for each Sn atom, as our fit to measured intermetallics also finds, with a wide scatter. That changes its energy above the hull only where elemental Sn is a competing phase."], "caution": "Some of these results are doubtful; see the notes after them.", "structure": {"cell": {"a": 7.813, "c": 15.639}, "sites": [["Ag", "18f", 0.0416, 0.2335, 0.6446], ["Ga", "6c", 0, 0, 0.2133], ["Ga", "18f", 0.0049, 0.6759, 0.5245], ["Sn", "3a", 0, 0, 0]], "relaxed_in": "r²SCAN", "starting_structure": "a calculated one from the Alexandria database"}, "values": {"sites": {"Ag": {"Vzz_1e21_V_per_m2": 2.47, "asymmetry": 0.66}, "Ga1": {"Vzz_1e21_V_per_m2": -0.54, "asymmetry": 0.0, "Vzz_axis": "along c", "isotope": "69Ga", "quadrupole_coupling_size_MHz": 2.22, "highest_NQR_line_MHz": 1.11}, "Ga2": {"Vzz_1e21_V_per_m2": -3.1, "asymmetry": 0.76, "Vzz_axis": "towards a neighbouring Ga", "isotope": "69Ga", "quadrupole_coupling_size_MHz": 12.8, "highest_NQR_line_MHz": 7.01}, "Sn": {"Vzz_1e21_V_per_m2": 17.2, "asymmetry": 0.0}}}, "ground_state": {"method": "r²SCAN", "program": "dft", "energy_above_hull_meV_per_atom": 88, "magnetic_order": "none"}, "notes_on_the_results": {"notes": ["At Ga1, a coarser mesh of k-points changes the gradient by 10%.", "By Löwdin's projections, Ga1's p orbital along the axis of Vzz holds 0.82 electrons, and the two across it 0.68 each on average; Ga2's p orbital along the axis of Vzz holds 0.73 electrons, and the two across it 0.73 each on average. These counts move charge from anions to cations, so they compare only between sites with like neighbours, and to about 0.03 electron. In our tests an imbalance of under 0.2 electron followed the gradient poorly.", "At Ag and Sn, a coarser mesh of k-points may change the gradient by up to a quarter, or by 0.04 × 10²¹ V/m² where it is small."]}, "run_times": {"this_property": ["r²SCAN single point with electric field gradients, 2 runs (15 atoms): 8 s (7×7×7 k-mesh) and 39 s (640 k-points) on 16 vCPUs.", "r²SCAN single point (15 atoms, 7×7×7 k-mesh): 14 s on 16 vCPUs (AMD EPYC).", "Together these used 16 vCPU-minutes."]}}